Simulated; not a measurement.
{"formula": "BaSrIrGe", "space_group": "R3m", "property": "optical response and colour of a metal", "method": {"name": "r²SCAN+rVV10", "program": "dft", "known_error": "In our tests on 21 metals, its reflectance near 633 nm missed the measured one by 4 percentage points in the median, but by 19 to 28 in copper, TiN and AuAl₂, and in an earlier test by 38 in VN."}, "notes": ["The spectrum is that of independent particles, without local fields or spin–orbit coupling. The free electrons' damping isn't calculated, but taken as 0.1 eV. The transitions between bands are smeared by 0.1 eV, and their lifetimes, which would smooth peaks and dips, are left out.", "A reflectance is a flat surface's at normal incidence, and the colour is that of its mirror reflection in daylight. They and ε are means over polarisations. The film is free-standing and has that mean ε, and the sunlight is AM1.5G. The sphere is far smaller than the wavelength, and a value for a range is a mean over photon energy. The dip is the lowest clear local minimum from 390 to 750 nm, and its place is only rough.", "Local fields would change ε most for light polarised perpendicular to its layers.", "The lowest plasmon is taken as the first energy at which ε₁ rises through zero with an ε₂ under 2, or under 5 if that zero is sharp. The strongest peak of energy loss can lie far higher. Over 8 eV ε₁ often grazes zero, so the plasmon can be many eV wide, and another zero could have counted. Its energy hasn't been tested against measurement."], "values": {"unscreened_plasma_energy_of_free_electrons_eV": 3.35, "least_unscreened_plasma_energy_over_polarisations_eV": 1.21, "polarisation_of_plasmon_and_onset": "across c", "lowest_plasmon_eV": 10.82, "interband_onset_eV": null, "reflectance_percent": {"450 nm": 46, "550 nm": 44, "633 nm": 42, "650 nm": 42}, "permittivity_at_633_nm": {"ε1": 0.12, "ε2": 9.0}, "dip_in_reflectance": {"wavelength_nm": 620, "reflectance_percent": 41}, "interband_ε2": {"0.5 eV": 52, "0.75 eV": 25, "1 eV": 16, "1.25 eV": 12, "1.5 eV": 10, "2 eV": 9.2, "3 eV": 5.1, "5 eV": 3.7}, "colour_CIELAB": {"L*": 72, "a*": -3, "b*": -1, "C*": 3}, "sunlight_absorbed_by_an_opaque_piece_percent": 50, "daylight_through_a_10_nm_film_percent": 43, "width_of_hyperbolic_range_eV": 0.0, "absorption_of_a_small_sphere_in_water_um2_per_um3": {"400 to 700 nm": 30, "700 to 1350 nm": 9.3}, "mean_interband_ε2_from_800_to_2500_nm": 20}, "structure": {"cell": {"a": 4.309, "c": 25.719}, "sites": [["Ba", "3a", 0, 0, 0], ["Sr", "3a", 0, 0, 0.1651], ["Ir", "3a", 0, 0, 0.7514], ["Ge", "3a", 0, 0, 0.4196]], "relaxed_in": "r²SCAN+rVV10", "starting_structure": "a calculated one from the Alexandria database"}, "ground_state": {"method": "r²SCAN+rVV10", "program": "dft", "energy_above_hull_meV_per_atom": 81, "magnetic_order": "none"}, "notes_on_the_results": {"notes": ["The free electrons' plasma energy is 3.35 eV (4.0 across c and 1.2 along c). The plasmon is given for light polarised across c, where the crystal conducts best. That polarisation's ε₁ first rises through zero at 3.68 eV, but with an ε₂ of 3.0 that is too damped to count as a plasmon. With such a loss a zero counts only if its width is under a fifth of its energy, and this one's width is 0.89 eV. The lowest zero that is sharp, or has little loss, is the plasmon at 10.82 eV. By axis, the lowest plasmons are: none under 8 eV (a zero at 3.68 eV is too damped) across c and 6.06 eV (a zero at 0.16 eV is too damped) along c.", "Up to 8 eV, the mean ε₂ of the transitions between bands has a local peak of 4.9 at 3.9 eV. For light polarised across c, the ε₂ of the transitions between bands is already over 1 at 0.3 eV, the lowest energy that is looked at, so no onset is given. A clear window, in which it stays under 1 just above the plasmon, is looked for only where the plasmon lies under 5 eV.", "At 633 nm, by axis, ε is −2.0 + 9.7i across c and 4.4 + 7.7i along c. Depending on the polarisation, it reflects 47% across c and 31% along c, a contrast of 15 points by the unrounded values.", "Between 0.5 and 5 eV, a small sphere of it in water absorbs with its most prominent peak at 3.40 eV, where its cross-section for each volume is 66 μm² per μm³ and ε is −1.7 + 3.5i for the polarisation that absorbs most. The sphere's plasmon needs ε₁ near −3.5 and a small ε₂.", "From 0.98 eV to 3.67 eV, ε₁ is negative for one polarisation and positive for another, and that is the widest of several such stretches. But to count as hyperbolic it has to be larger in size than ε₂ in both, and no such range is 0.05 eV wide. Within that stretch it comes nearest at 1.39 eV, where ε is −8.9 + 9.9i across c and 5.2 + 6.0i along c."]}, "run_times": {"this_property": ["r²SCAN+rVV10 single point with independent-particle optics (4 atoms, 400 k-points, 79 bands, k·p interpolation between the k-points): 55 s on 4 vCPUs (AMD EPYC)."]}}